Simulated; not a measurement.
{"formula": "Li3BS3", "space_group": "Pnma", "property": "point defect", "of": {"defect": "Ce on Li's site", "site": ["Li", "8d", 0.17, 0.5095, 0.6039]}, "method": {"name": "r²SCAN supercell at one k-point, searched from several starting structures in PBEsol, corrected for its size, and set against HSE06's band edges", "program": "VASP 6.6.1, with our DFT code for the band edges and the permittivity, and pydefect 0.10.1 for the correction", "known_error": "Levels of a 4f shell weren't checked against measurement, but in r²SCAN Eu's lay 1.1 and 2.9 eV nearer the valence band, in two crystals, than an empirical model of spectra puts them; formation energies were 0.5 eV off for Schottky and Frenkel pairs, nearly all in halides, and a like calculation of neutral oxygen vacancies was 0.8 eV off."}, "notes": ["The remaining notes are on the crystal's structure and ground state.", "The gap in r²SCAN is typically 20 to 30% too narrow, by our tests."], "caution": "Some of these results are doubtful; see the notes after them.", "structure": {"cell": {"a": 8.117, "b": 10.099, "c": 6.164}, "sites": [["Li", "4c", 0.0045, 0.25, 0.0479], ["Li", "8d", 0.17, 0.5095, 0.6039], ["B", "4c", 0.3809, 0.25, 0.8824], ["S", "4c", 0.2976, 0.25, 0.1584], ["S", "8d", 0.078, 0.5939, 0.2417]], "relaxed_in": "r²SCAN", "starting_structure": "a measured one from the Crystallography Open Database"}, "values": {"host_band_gap_eV": 4.13, "stable_charges": [2, 1, 0, -1], "transition_levels": [{"charges": "+2/+1", "above_valence_band_eV": 2.29, "below_conduction_band_eV": 1.85}, {"charges": "+1/0", "above_valence_band_eV": 2.94, "below_conduction_band_eV": 1.19}, {"charges": "0/-1", "above_valence_band_eV": 3.74, "below_conduction_band_eV": 0.4}], "formation_energy_with_fermi_level_at_valence_band_top_eV": {"+3": -1.34, "+2": -1.49, "+1": 0.8, "0": 3.74, "-1": 7.47, "-2": 11.78}, "formation_energy_with_fermi_level_in_mid_gap_eV": 2.65, "growth_for_these_energies": {"favours_the_defect": "most", "chemical_potentials_from_elements_at_0_K_eV": {"Ce": -4.92, "Li": -1.87}, "in_equilibrium_with": ["solid Li₂S from the Materials Project", "solid Li₄B₉S₉ (structure by analogy)", "solid LiCeS₂ (structure by analogy)"]}, "unpaired_electrons": {"+2": 1, "+1": 2, "0": 3, "-1": null}, "capture_of_a_carrier": {"charge_before": 1, "captures": "hole", "zero_phonon_line_eV": 2.29, "relaxation_energy_eV": 1.15, "mean_phonon_energy_meV": 44, "huang_rhys_factor": null, "classical_barrier_to_nonradiative_capture_eV": 0.28, "emission_peak_if_radiative_eV": 1.13, "emission_width_at_300_K_eV": 0.64}}, "ground_state": {"method": "r²SCAN", "program": "our DFT code", "energy_above_hull_meV_per_atom": 0, "magnetic_order": "none"}, "notes_on_the_results": {"notes": ["Charges from +3 to −3 were calculated, in a supercell of 56 atoms whose images lie 10.2 Å apart. There, at one mean-value k-point, away from Γ, VASP relaxed 36 defect structures with PBEsol, and then, with r²SCAN, the best at each charge that the defect held. A relaxation stops, often at its first step in the second functional, once it is predicted to gain under 4 meV more in the first or 8 meV in the second, and that gain is counted. One that runs out of steps may have up to 50 meV left. The size correction (after Kumagai and Oba) uses a static permittivity of 5.4 to 7.3 by axis. Of two sites it is on the one that is lowest at a charge of +3, by 0.91 eV in PBEsol. Its other charges were started only there, and on another site its levels may differ.", "Aligned by the mean electrostatic potential, HSE06's valence-band top lies 0.46 eV below r²SCAN's, and its conduction-band bottom 0.18 eV above r²SCAN's, whose gap is 3.49 eV with the supercell's settings. Unless it is said below, a deep level stays put while those edges move, so its depth changes by that edge's shift.", "At a charge of +2, with one unpaired electron and 96% of the atoms' spin on one Ce, it has 6 S at 2.76 to 3.05 Å and 1 B at 3.15 Å, where Li had 4 S at 2.45 to 2.50 Å and 1 B at 2.82 Å, and lies 1.0 Å off the site, and one Li atom has moved 1.4 Å away from the defect's site. At a charge of +1, with two unpaired electrons and 81% of the atoms' spin on one Ce, it has 6 S at 2.76 to 3.31 Å, 1 B at 2.80 Å and 1 Li at 3.26 Å, where Li had 4 S at 2.45 to 2.50 Å, 1 B at 2.82 Å and 1 Li at 3.05 Å (of which 1 B is now 3.38 Å away), and lies 1.0 Å off the site, and one Li atom has moved 0.8 Å off its site. At a charge of 0, with three unpaired electrons and 68% of the atoms' spin on one Ce, it has 5 S at 2.74 to 3.17 Å and 2 B at 2.79 to 2.94 Å, where Li had 4 S at 2.45 to 2.50 Å and 1 B at 2.82 Å (of which 1 B is now 3.54 Å away), and lies 1.1 Å off the site. At a charge of −1, with two unpaired electrons and 77% of the atoms' spin on one Ce, it has 2 B at 2.56 to 2.59 Å, 6 S at 2.83 to 3.12 Å and 5 Li at 3.20 to 3.45 Å, where Li had 4 S at 2.45 to 2.50 Å, 1 B at 2.82 Å and 1 Li at 3.05 Å (of which 1 B is now 4.51 Å away and 2 S are now 3.29 to 4.68 Å away), and lies 2.1 Å off the site.", "At a charge of +1 the defect can capture a hole from the valence-band top, which frees 2.29 eV. The atoms then move, by 10.0 amu^½ Å in mass-weighted distance, and give 1.15 eV to phonons, so the emission peaks at 1.13 eV. Of that relaxation, 0.25 eV is the correction for the cell's size, mostly for the ions' polarisation beyond it. The motion and its forces are only those within the cell. By the forces that set off that motion, the phonons' mean energy is 44 meV, and so the Huang–Rhys factor is 26. That makes the band 0.53 eV wide at half its height in the cold, and 0.64 eV at 300 K. The two states' parabolas cross 0.28 eV up, which is the classical barrier to capture without light. Any error in HSE06's gap passes into these energies. Stiff modes rule the phonons' mean energy, and far softer ones the atoms' motion, so that Huang–Rhys factor can't be trusted. This isn't the light of a transition within Ce's own d or f shells, which wasn't calculated. The hole is taken from its band's edge, though by this method it first traps itself in this crystal, by 0.45 eV, which would lower the zero-phonon line by as much. In our tests in GaN, this method's emission peaks were 0.15 to 0.9 eV too low.", "Where Ce has a partly filled d or f shell, its levels are less sure, since r²SCAN misplaces such a shell. The spin isn't settled, since with no unpaired electrons the charge of −1 lies only about 0.11 eV higher than with two. Spin–orbit coupling is left out, though it is strong in the f shell of Ce.", "With the Fermi level at the valence-band top, the formation energy is 16.81 eV at a charge of −3. By these runs that charge is never stable, and in a larger cell the defect may not keep it.", "With the Fermi level less than 0.74 eV above the valence-band top its energy is below zero, so it would form until it had pushed the Fermi level back.", "The size correction reaches 3.2 eV, so the energy at a charge of +3 and +2 is less sure. By this method, the last electron at a charge of −1 is bound hardly more deeply, if at all, than one that traps itself in the perfect crystal, which gains 0.31 eV with its self-interaction avoided. So it may belong or pass to the host, and that charge may not be stable. Each charge's spin was chosen at a k-point that splits degenerate levels, and in PBEsol unless another came close there, so a higher one may be the true one. At a charge of −1 it has moved so far that it is really an interstitial beside a vacancy. Only the nearest neighbours are listed, so longer bonds may be left out. HSE06 often makes so wide a gap too narrow, by a few tenths of an eV or, in the widest, by over 2 eV, so levels may lie further from one edge or both than is given, and one just inside the true gap may be missed. The edges' error also passes into the formation energies of charged states, and of those with a shallow or localised carrier.", "The remaining notes are on the crystal's structure and ground state.", "Only estimates put some other structures of this formula higher, so one may still be lower. They rest partly on a stored DFT result in ABINIT's r²SCAN, shifted by a fit to the scale of our DFT code's r²SCAN, and partly on a structure that a learned potential relaxed, and DFT didn't."]}, "run_times": {"this_property": ["Our DFT code, r²SCAN single point (28 atoms, 24 k-points): 9 s on 4 vCPUs (AMD EPYC).", "Our DFT code, HSE06 single point with band energies (28 atoms, 12 k-points, bands at 4 k-points): 93 s on 16 vCPUs (AMD EPYC).", "Our DFT code, r²SCAN single point with band energies (28 atoms, 54 k-points, bands at 4 k-points): 5 s on 16 vCPUs (AMD EPYC).", "Our DFT code, r²SCAN DFPT Γ-point phonons, permittivity and Born charges with their ground state (28 atoms, 24 k-points, further k-points of its own for the field's response): 48 s on 16 vCPUs (AMD EPYC).", "pydefect, finite-size charge corrections, 43 runs: 2 to 9 s each on 4 vCPUs, summing to 2.1 min.", "Its runs, timed or not, include those on the perfect crystal, and any on an element, but not those behind its hull of competing phases."]}}